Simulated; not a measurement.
{"formula": "C20H18O", "space_group": "P-1", "property": "electric field gradients and quadrupole couplings", "method": {"name": "r²SCAN+rVV10", "program": "dft", "known_error": "In our tests on 74 crystals, 83 quadrupole couplings of various elements lay typically 10% from the measured ones, and within 25% four times in five, though small ones can be far off."}, "notes": ["The gradients are for atoms at rest. Vzz is the tensor's principal value of largest size. A coupling is the size of eQVzz/h, for the isotope's tabulated quadrupole moment Q (Stone, IAEA, INDC(NDS)-0833, 2021). A site's number counts its element's sites in the structure's order.", "Our tests had no ²H. Where water or a CH₃, NH₃ or NH₄ group turns, a measured coupling is an average, and can be far smaller.", "The remaining notes are on the crystal's structure and ground state.", "In a crystal of molecules, the gap in r²SCAN+rVV10 was typically 35 to 45% narrower than by G₀W₀ in our tests."], "caution": "Some of these results are doubtful; see the notes after them.", "values": {"sites": {"C1": {"Vzz_1e21_V_per_m2": 2.27, "asymmetry": 0.51}, "C2": {"Vzz_1e21_V_per_m2": 2.67, "asymmetry": 0.1}, "C3": {"Vzz_1e21_V_per_m2": 2.85, "asymmetry": 0.4}, "C4": {"Vzz_1e21_V_per_m2": 4.8, "asymmetry": 0.06}, "C5": {"Vzz_1e21_V_per_m2": 0.84, "asymmetry": 0.87}, "C6": {"Vzz_1e21_V_per_m2": 2.61, "asymmetry": 0.27}, "C7": {"Vzz_1e21_V_per_m2": 2.2, "asymmetry": 0.8}, "C8": {"Vzz_1e21_V_per_m2": -0.8, "asymmetry": 0.38}, "C9": {"Vzz_1e21_V_per_m2": 2.71, "asymmetry": 0.22}, "C10": {"Vzz_1e21_V_per_m2": 0.79, "asymmetry": 0.63}, "C11": {"Vzz_1e21_V_per_m2": 0.44, "asymmetry": 0.57}, "C12": {"Vzz_1e21_V_per_m2": 2.1, "asymmetry": 0.45}, "C13": {"Vzz_1e21_V_per_m2": 2.36, "asymmetry": 0.33}, "C14": {"Vzz_1e21_V_per_m2": 3.35, "asymmetry": 0.18}, "C15": {"Vzz_1e21_V_per_m2": 2.39, "asymmetry": 0.49}, "C16": {"Vzz_1e21_V_per_m2": -0.72, "asymmetry": 0.96}, "C17": {"Vzz_1e21_V_per_m2": 3.5, "asymmetry": 0.33}, "C18": {"Vzz_1e21_V_per_m2": 3.4, "asymmetry": 0.12}, "C19": {"Vzz_1e21_V_per_m2": 2.42, "asymmetry": 0.25}, "C20": {"Vzz_1e21_V_per_m2": 2.78, "asymmetry": 0.11}, "H1": {"Vzz_1e21_V_per_m2": 2.85, "asymmetry": 0.06, "isotope": "2H", "quadrupole_coupling_size_MHz": 0.197, "highest_NQR_line_MHz": 0.151}, "H2": {"Vzz_1e21_V_per_m2": 2.81, "asymmetry": 0.03, "isotope": "2H", "quadrupole_coupling_size_MHz": 0.194, "highest_NQR_line_MHz": 0.147}, "H3": {"Vzz_1e21_V_per_m2": 2.78, "asymmetry": 0.03, "isotope": "2H", "quadrupole_coupling_size_MHz": 0.192, "highest_NQR_line_MHz": 0.146}, "H4": {"Vzz_1e21_V_per_m2": 2.79, "asymmetry": 0.03, "isotope": "2H", "quadrupole_coupling_size_MHz": 0.193, "highest_NQR_line_MHz": 0.146}, "H5": {"Vzz_1e21_V_per_m2": 2.77, "asymmetry": 0.02, "isotope": "2H", "quadrupole_coupling_size_MHz": 0.192, "highest_NQR_line_MHz": 0.145}, "H6": {"Vzz_1e21_V_per_m2": 2.78, "asymmetry": 0.02, "isotope": "2H", "quadrupole_coupling_size_MHz": 0.192, "highest_NQR_line_MHz": 0.145}, "H7": {"Vzz_1e21_V_per_m2": 2.69, "asymmetry": 0.01, "isotope": "2H", "quadrupole_coupling_size_MHz": 0.186, "highest_NQR_line_MHz": 0.14}, "H8": {"Vzz_1e21_V_per_m2": 2.69, "asymmetry": 0.02, "isotope": "2H", "quadrupole_coupling_size_MHz": 0.186, "highest_NQR_line_MHz": 0.14}, "H9": {"Vzz_1e21_V_per_m2": 2.89, "asymmetry": 0.07, "isotope": "2H", "quadrupole_coupling_size_MHz": 0.2, "highest_NQR_line_MHz": 0.153}, "H10": {"Vzz_1e21_V_per_m2": 2.84, "asymmetry": 0.04, "isotope": "2H", "quadrupole_coupling_size_MHz": 0.196, "highest_NQR_line_MHz": 0.149}, "H11": {"Vzz_1e21_V_per_m2": 2.72, "asymmetry": 0.02, "isotope": "2H", "quadrupole_coupling_size_MHz": 0.188, "highest_NQR_line_MHz": 0.142}, "H12": {"Vzz_1e21_V_per_m2": 2.85, "asymmetry": 0.04, "isotope": "2H", "quadrupole_coupling_size_MHz": 0.197, "highest_NQR_line_MHz": 0.15}, "H13": {"Vzz_1e21_V_per_m2": 2.72, "asymmetry": 0.02, "isotope": "2H", "quadrupole_coupling_size_MHz": 0.188, "highest_NQR_line_MHz": 0.142}, "H14": {"Vzz_1e21_V_per_m2": 2.79, "asymmetry": 0.06, "isotope": "2H", "quadrupole_coupling_size_MHz": 0.193, "highest_NQR_line_MHz": 0.147}, "H15": {"Vzz_1e21_V_per_m2": 2.89, "asymmetry": 0.08, "isotope": "2H", "quadrupole_coupling_size_MHz": 0.2, "highest_NQR_line_MHz": 0.154}, "H16": {"Vzz_1e21_V_per_m2": 2.96, "asymmetry": 0.07, "isotope": "2H", "quadrupole_coupling_size_MHz": 0.204, "highest_NQR_line_MHz": 0.157}, "H17": {"Vzz_1e21_V_per_m2": 2.77, "asymmetry": 0.01, "isotope": "2H", "quadrupole_coupling_size_MHz": 0.191, "highest_NQR_line_MHz": 0.144}, "H18": {"Vzz_1e21_V_per_m2": 2.88, "asymmetry": 0.08, "isotope": "2H", "quadrupole_coupling_size_MHz": 0.199, "highest_NQR_line_MHz": 0.153}, "O": {"Vzz_1e21_V_per_m2": -16.4, "asymmetry": 0.19, "Vzz_axis": "at 90° to its shortest bond (to C)", "isotope": "17O", "quadrupole_coupling_size_MHz": 10.2, "highest_NQR_line_MHz": 3.03}}}, "structure": {"cell": {"a": 7.838, "b": 9.518, "c": 9.821, "alpha": 109.35, "beta": 101.65, "gamma": 92.06}, "sites": [["C", "2i", 0.0106, 0.013, 0.2717], ["C", "2i", 0.0501, 0.7873, 0.5179], ["C", "2i", 0.0619, 0.1166, 0.4176], ["C", "2i", 0.0954, 0.6612, 0.139], ["C", "2i", 0.1007, 0.4092, 0.281], ["C", "2i", 0.1578, 0.9916, 0.8144], ["C", "2i", 0.162, 0.9305, 0.2398], ["C", "2i", 0.1646, 0.797, 0.1047], ["C", "2i", 0.2174, 0.7922, 0.6019], ["C", "2i", 0.2227, 0.0966, 0.971], ["C", "2i", 0.2485, 0.1051, 0.4818], ["C", "2i", 0.2481, 0.5892, 0.1859], ["C", "2i", 0.2682, 0.8916, 0.7473], ["C", "2i", 0.2569, 0.4769, 0.2494], ["C", "2i", 0.2974, 0.984, 0.3595], ["C", "2i", 0.35, 0.7648, 0.0845], ["C", "2i", 0.3959, 0.6501, 0.1567], ["C", "2i", 0.4301, 0.5067, 0.7417], ["C", "2i", 0.422, 0.4313, 0.2857], ["C", "2i", 0.4416, 0.3979, 0.8083], ["H", "2i", 0.0076, 0.7103, 0.4048], ["H", "2i", -0.021, 0.4207, 0.2113], ["H", "2i", 0.079, 0.8046, 0.0059], ["H", "2i", 0.1105, 0.2913, 0.2661], ["H", "2i", 0.0931, 0.4646, 0.3964], ["H", "2i", 0.1441, 0.0781, 0.045], ["H", "2i", 0.2196, 0.2136, 0.9786], ["H", "2i", 0.2618, 0.0768, 0.5828], ["H", "2i", 0.3088, 0.7189, 0.5535], ["H", "2i", 0.3038, 0.5447, 0.7109], ["H", "2i", 0.3312, 0.2118, 0.5147], ["H", "2i", 0.3571, 0.0803, 0.0144], ["H", "2i", 0.3498, 0.7174, 0.9665], ["H", "2i", 0.3261, 0.3528, 0.8313], ["H", "2i", 0.3989, 0.8925, 0.8112], ["H", "2i", 0.4246, 0.943, 0.3689], ["H", "2i", 0.4448, 0.8649, 0.132], ["H", "2i", 0.4341, 0.3448, 0.3355], ["O", "2i", 0.0582, 0.3724, 0.8675]], "relaxed_in": "r²SCAN+rVV10", "starting_structure": "a measured one from the Crystallography Open Database"}, "ground_state": {"method": "r²SCAN+rVV10", "program": "dft", "energy_above_hull_meV_per_atom": 147, "magnetic_order": "none"}, "notes_on_the_results": {"notes": ["By Löwdin's projections, O's p orbital along the axis of Vzz holds 1.83 electrons, and the two across it 1.45 each on average. These counts move charge from anions to cations, so they compare only between sites with like neighbours, and to about 0.03 electron. In our tests such counts followed large changes of a gradient, but not always those of about 10%.", "Where the asymmetry is near 1, Vzz's sign and axis say little."]}, "run_times": {"this_property": ["r²SCAN+rVV10 single point with electric field gradients (78 atoms, 60 k-points): 32 s on 16 vCPUs (AMD EPYC).", "r²SCAN+rVV10 single point (78 atoms, 60 k-points): 51 s on 16 vCPUs (Intel Xeon).", "Together these used 22 vCPU-minutes."]}}